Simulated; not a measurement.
{"material": "RhSi on CdTe(110)", "family": "semiconductors under one contact", "design": {"semiconductor": "CdTe", "face": "(110)", "contact": "RhSi"}, "name": "RhSi on CdTe(110)", "semiconductor": "CdTe", "semiconductor_face": "(110)", "contact": "RhSi", "contact_structure": "FeSi type", "contact_space_group": "P2_13", "spin": "none, so any magnetic order is left out", "terminating_element": null, "segregated_element": null, "method": "Periodic cells of alternating semiconductor and contact, each with two interfaces and its own orientation of the contact, which takes the strain. The learned potential PET-MAD chose each cell's endings and arrangement. Our DFT code then relaxed all but the semiconductor's middle in r²SCAN (PAW, 480 eV). A barrier joins r²SCAN's Fermi level to the bulk's HSE06 band edges through the electrostatic potential in that middle, with spin–orbit coupling in the valence edge. It and the interface energy are means of the cell's two interfaces. The interface energy is against the bulk semiconductor and the strained contact, whose strain energy is the learned potential's, at the chemical potentials given, which are in the middle of any range that is left free, and against the pure element for any added atoms. That with no reservoir has each cell at the potentials that favour it least, of those that the two crystals allow. A relaxation has settled once its forces are under 0.12 eV/Å and the next step promises under 0.03 eV, or once they are under 0.35 eV/Å and two steps have gained under 0.03 eV.", "check_against_measurements": {"summary": "The calculated electron barriers were compared with 84 published values, for cleanly laid metals and a few silicides on 16 semiconductors, and their difference between two semiconductors under one contact was 0.42 eV off (root mean square), or 0.38 eV without two partly finished cases. Diamond, SiC, GaN and ZnO were then set aside, as their barriers had been 0.6 to 1.2 eV off in separate checks of changing the contact, and on the other eleven it was 0.30 eV off, against 0.58 eV for predicting none, with barriers that were 0.16 eV too low on average, and nearly 0.4 eV on ZnS, ZnTe and CdTe. The difference between two contacts on one III–V crystal was worse than predicting none, and so was that between two nitrides or other such compounds on Si or Ge. On Ge, counting a later comparison, six of the seven contacts that were calculated under 0.35 eV measure 0.49 to 0.60. The ordered alloys, InAs, GaSb, AlSb, AlP, BP, BAs, BeTe, CdSe, the polar faces of CdS, compound contacts on any of these but Si and Ge, hole barriers, interface energies and the effect of changing the face are unchecked.", "properties": {"electron barrier": {"bar": "missed, with an error in a change of 0.42 eV, against a bar of 0.40 and 1.50 for predicting no change, once two partly finished cases are counted", "least_change_taken_as_resolved": "0.45 eV"}}, "failed": {"a barrier's change between two contacts on one III–V crystal": "an error in a change of 0.22 eV, against a bar of 0.40 and 0.17 for predicting no change", "a barrier's change between two nitrides or other such compounds on Si or Ge": "an error in a change of 0.36 eV, against a bar of 0.40 and 0.26 for predicting no change"}}, "notes": ["every interface is clean and at 0 K; the search lets the outer 3 to 4 Å of each crystal mix, which for a reactive metal can take up most or all of the contact, as that may be only 11 Å thick", "the search is short and can miss the lowest arrangement, and the barriers have no image lowering or band bending", "the k-mesh is shifted to leave out the zone's centre, so states at a band's very edge aren't sampled; a negative barrier means that the Fermi level lies in the band, and its size is rough", "VASP supplied the band edges' small steps from the k-mesh to the true extrema, and the spin–orbit shift"], "caution": "Some of these results are doubtful; see the notes after them.", "electron_barrier_eV": 0.15, "hole_barrier_eV": 1.09, "hse06_band_gap_eV": 1.24, "interface_energy_J_per_m2": 1.36, "interface_energy_with_no_reservoir_J_per_m2": 1.64, "values_are": "means over the cells", "cells_without_a_result": 0, "barrier_standard_error_eV": 0.1, "barrier_standard_error_is": "from these cells' scatter", "chemical_potentials_against_the_elements_eV": {"Cd": -0.57, "Te": -0.57, "Rh": -0.81, "Si": -0.81}, "cells": [{"contact_face": "(110)", "contact_strains_percent": [-0.9, -0.9], "area_angstrom2": 60.9, "formula": "Cd22Rh28Si26Te22", "electron_barrier_eV": 0.45, "hole_barrier_eV": 0.79, "interface_energy_J_per_m2": 1.25, "rough_electron_barriers_at_the_semiconductors_upper_and_lower_faces_from_the_field_in_its_middle_eV": [0.32, 0.58], "k_mesh": [4, 4, 1], "largest_force_eV_per_angstrom": 0.064, "relaxation_settled": true, "thickest_mixed_layer_angstrom": 0.0, "contact_atoms": 54, "contact_atoms_over_3.6_angstrom_from_the_semiconductors": 34, "structure_from_the_learned_potential": {"lattice_angstrom": [[4.639, 6.561, 0.0], [-4.639, 6.561, 0.0], [-1.445, -4.224, 36.982]], "species": ["Si", "Si", "Si", "Si", "Rh", "Rh", "Si", "Si", "Rh", "Rh", "Rh", "Rh", "Si", "Si", "Cd", "Cd", "Te", "Te", "Te", "Te", "Cd", "Cd", "Te", "Te", "Cd", "Cd", "Te", "Te", "Cd", "Cd", "Te", "Te", "Cd", "Cd", "Te", "Te", "Cd", "Cd", "Te", "Te", "Cd", "Cd", "Te", "Te", "Cd", "Cd", "Te", "Te", "Cd", "Cd", "Cd", "Cd", "Te", "Te", "Te", "Te", "Cd", "Cd", "Rh", "Rh", "Rh", "Rh", "Si", "Si", "Rh", "Rh", "Si", "Si", "Si", "Si", "Si", "Si", "Rh", "Rh", "Rh", "Rh", "Rh", "Rh", "Rh", "Rh", "Si", "Si", "Si", "Si", "Si", "Si", "Si", "Si", "Rh", "Rh", "Rh", "Rh", "Rh", "Rh", "Rh", "Rh", "Si", "Si"], "cartesian_positions_angstrom": [[-1.264, 7.611, -15.686], [3.376, 7.611, -15.687], [1.025, 2.826, -15.196], [1.025, 9.386, -15.196], [-1.332, 3.452, -14.666], [-1.332, 10.012, -14.666], [-2.656, 5.478, -14.5], [1.982, 5.478, -14.5], [-0.285, 6.033, -13.962], [-0.285, 12.593, -13.962], [-2.691, 7.776, -13.712], [1.948, 7.776, -13.712], [-0.342, 1.748, -13.254], [-0.342, 8.309, -13.254], [2.198, 3.165, -11.692], [2.198, 9.726, -11.692], [-0.104, 4.884, -11.552], [-0.104, 11.445, -11.552], [-2.317, 8.218, -9.27], [2.323, 8.218, -9.27], [0.012, 6.592, -9.276], [-4.627, 6.592, -9.276], [-0.007, 11.489, -6.962], [-0.007, 4.928, -6.962], [-2.327, 9.854, -6.951], [-2.327, 3.293, -6.951], [-2.32, 8.201, -4.639], [2.32, 8.201, -4.639], [-4.639, 6.561, -4.639], [0.0, 6.561, -4.639], [0.0, 11.481, -2.32], [0.0, 4.92, -2.32], [-2.32, 9.841, -2.32], [-2.32, 3.28, -2.32], [-2.32, 8.201, 0.0], [2.32, 8.201, 0.0], [-4.639, 6.561, 0.0], [0.0, 6.561, 0.0], [0.0, 11.481, 2.32], [0.0, 4.92, 2.32], [-2.32, 9.841, 2.32], [-2.32, 3.28, 2.32], [-2.32, 8.201, 4.639], [2.32, 8.201, 4.639], [-4.639, 6.561, 4.639], [0.0, 6.561, 4.639], [-0.019, 11.448, 6.917], [-0.019, 4.887, 6.917], [-2.342, 9.819, 6.981], [-2.342, 3.258, 6.982], [0.056, 0.052, 9.13], [0.056, 6.612, 9.13], [2.369, 8.218, 9.352], [-2.27, 8.218, 9.352], [0.29, 11.515, 11.466], [0.29, 4.954, 11.466], [1.547, 8.938, 11.99], [1.548, 2.378, 11.99], [-1.832, 5.005, 13.06], [2.807, 5.005, 13.06], [0.547, 6.704, 13.414], [-4.092, 6.704, 13.414], [2.83, 7.238, 13.914], [-1.81, 7.238, 13.914], [-0.456, 2.698, 14.08], [-0.456, 9.259, 14.08], [1.918, 9.982, 14.61], [1.918, 3.422, 14.61], [-0.373, 5.024, 14.975], [-0.373, 11.585, 14.975], [0.473, 7.723, 15.652], [0.473, 1.162, 15.652], [1.911, 5.684, 15.684], [-2.729, 5.684, 15.684], [-1.836, 8.324, 16.386], [2.803, 8.324, 16.386], [0.487, 9.972, 16.696], [0.487, 3.411, 16.696], [4.216, 6.034, 17.322], [-0.423, 6.034, 17.322], [2.78, 4.016, 17.338], [-1.859, 4.016, 17.338], [1.932, 6.677, 17.943], [-2.707, 6.677, 17.943], [-0.397, 8.334, 18.398], [-0.397, 1.773, 18.398], [0.464, 11.013, 18.998], [0.464, 4.452, 18.998], [1.889, 9.002, 19.025], [-2.75, 9.002, 19.025], [-1.795, 5.036, 19.69], [2.844, 5.036, 19.69], [0.52, 6.695, 19.958], [-4.119, 6.695, 19.958], [-0.414, 9.296, 20.684], [-0.414, 2.735, 20.684], [-1.838, 7.303, 20.714], [2.801, 7.303, 20.714]]}, "structure_relaxed_in_r2scan": {"lattice_angstrom": [[4.639, 6.561, 0.0], [-4.639, 6.561, 0.0], [-1.424, -4.257, 36.977]], "species": ["Si", "Si", "Si", "Si", "Rh", "Rh", "Si", "Si", "Rh", "Rh", "Rh", "Rh", "Si", "Si", "Cd", "Cd", "Te", "Te", "Te", "Te", "Cd", "Cd", "Te", "Te", "Cd", "Cd", "Te", "Te", "Cd", "Cd", "Te", "Te", "Cd", "Cd", "Te", "Te", "Cd", "Cd", "Te", "Te", "Cd", "Cd", "Te", "Te", "Cd", "Cd", "Te", "Te", "Cd", "Cd", "Cd", "Cd", "Te", "Te", "Te", "Te", "Cd", "Cd", "Rh", "Rh", "Rh", "Rh", "Si", "Si", "Rh", "Rh", "Si", "Si", "Si", "Si", "Si", "Si", "Rh", "Rh", "Rh", "Rh", "Rh", "Rh", "Rh", "Rh", "Si", "Si", "Si", "Si", "Si", "Si", "Si", "Si", "Rh", "Rh", "Rh", "Rh", "Rh", "Rh", "Rh", "Rh", "Si", "Si"], "cartesian_positions_angstrom": [[-1.287, 7.653, -15.69], [3.352, 7.653, -15.69], [1.015, 2.84, -15.206], [1.015, 9.4, -15.206], [-1.333, 3.486, -14.681], [-1.333, 10.047, -14.681], [-2.666, 5.497, -14.493], [1.973, 5.497, -14.493], [-0.263, 6.045, -13.939], [-0.263, 12.605, -13.939], [-2.68, 7.802, -13.719], [1.959, 7.802, -13.719], [-0.33, 1.762, -13.289], [-0.33, 8.322, -13.289], [2.202, 3.156, -11.699], [2.202, 9.716, -11.699], [-0.1, 4.844, -11.538], [-0.1, 11.405, -11.538], [-2.313, 8.182, -9.266], [2.326, 8.182, -9.266], [0.016, 6.561, -9.264], [-4.623, 6.561, -9.263], [-0.004, 11.472, -6.95], [-0.004, 4.911, -6.95], [-2.326, 9.832, -6.965], [-2.326, 3.272, -6.965], [-2.32, 8.201, -4.639], [2.32, 8.201, -4.639], [-4.639, 6.561, -4.639], [0.0, 6.561, -4.639], [0.0, 11.481, -2.32], [0.0, 4.92, -2.32], [-2.32, 9.841, -2.32], [-2.32, 3.28, -2.32], [-2.32, 8.201, 0.0], [2.32, 8.201, 0.0], [-4.639, 6.561, 0.0], [0.0, 6.561, 0.0], [0.0, 11.481, 2.32], [0.0, 4.92, 2.32], [-2.32, 9.841, 2.32], [-2.32, 3.28, 2.32], [-2.32, 8.201, 4.639], [2.32, 8.201, 4.639], [-4.639, 6.561, 4.639], [0.0, 6.561, 4.639], [-0.034, 11.442, 6.908], [-0.034, 4.882, 6.908], [-2.36, 9.815, 6.982], [-2.36, 3.254, 6.982], [0.034, 0.022, 9.142], [0.034, 6.582, 9.142], [2.349, 8.213, 9.336], [-2.29, 8.213, 9.335], [0.277, 11.495, 11.473], [0.277, 4.934, 11.473], [1.472, 8.892, 11.972], [1.472, 2.332, 11.972], [-1.79, 5.036, 13.095], [2.849, 5.036, 13.095], [0.56, 6.711, 13.468], [-4.079, 6.711, 13.468], [2.846, 7.263, 13.949], [-1.793, 7.263, 13.949], [-0.42, 2.708, 14.08], [-0.42, 9.268, 14.08], [1.925, 10.004, 14.607], [1.925, 3.443, 14.607], [-0.351, 5.021, 15.003], [-0.351, 11.582, 15.003], [0.476, 7.721, 15.665], [0.476, 1.16, 15.665], [1.926, 5.675, 15.701], [-2.713, 5.675, 15.701], [-1.838, 8.331, 16.366], [2.801, 8.331, 16.366], [0.489, 9.966, 16.72], [0.49, 3.405, 16.72], [4.227, 6.041, 17.32], [-0.412, 6.041, 17.32], [2.785, 4.014, 17.34], [-1.854, 4.014, 17.34], [1.936, 6.673, 17.948], [-2.703, 6.673, 17.948], [-0.396, 8.331, 18.402], [-0.396, 1.77, 18.402], [0.46, 11.001, 19.017], [0.46, 4.44, 19.017], [1.904, 8.977, 19.032], [-2.735, 8.977, 19.032], [-1.816, 5.033, 19.654], [2.823, 5.033, 19.654], [0.515, 6.686, 19.972], [-4.124, 6.686, 19.972], [-0.422, 9.308, 20.698], [-0.422, 2.747, 20.698], [-1.819, 7.3, 20.7], [2.82, 7.3, 20.7]]}}, {"contact_face": "(110)", "contact_strains_percent": [-0.9, -0.9], "area_angstrom2": 91.3, "formula": "Cd39Rh48Si42Te39", "electron_barrier_eV": 0.11, "hole_barrier_eV": 1.14, "interface_energy_J_per_m2": 1.38, "rough_electron_barriers_at_the_semiconductors_upper_and_lower_faces_from_the_field_in_its_middle_eV": [-0.04, 0.25], "k_mesh": [4, 2, 1], "largest_force_eV_per_angstrom": 0.081, "relaxation_settled": true, "thickest_mixed_layer_angstrom": 0.0, "contact_atoms": 90, "contact_atoms_over_3.6_angstrom_from_the_semiconductors": 55, "structure_from_the_learned_potential": {"lattice_angstrom": [[4.639, 6.561, 0.0], [-9.278, 6.561, 0.0], [-4.142, -1.797, 42.997]], "species": ["Si", "Si", "Si", "Si", "Si", "Si", "Rh", "Rh", "Rh", "Si", "Si", "Si", "Rh", "Rh", "Rh", "Rh", "Rh", "Rh", "Si", "Si", "Si", "Rh", "Rh", "Rh", "Te", "Cd", "Cd", "Te", "Cd", "Te", "Te", "Te", "Cd", "Cd", "Cd", "Te", "Te", "Cd", "Te", "Cd", "Te", "Cd", "Te", "Te", "Te", "Cd", "Cd", "Cd", "Te", "Te", "Te", "Cd", "Cd", "Cd", "Te", "Te", "Te", "Cd", "Cd", "Cd", "Te", "Te", "Te", "Cd", "Cd", "Cd", "Te", "Te", "Te", "Cd", "Cd", "Cd", "Te", "Te", "Te", "Cd", "Cd", "Cd", "Te", "Te", "Te", "Cd", "Cd", "Cd", "Cd", "Cd", "Te", "Te", "Te", "Cd", "Te", "Cd", "Cd", "Te", "Cd", "Te", "Te", "Cd", "Te", "Cd", "Te", "Cd", "Rh", "Rh", "Rh", "Si", "Si", "Si", "Rh", "Rh", "Rh", "Rh", "Rh", "Rh", "Si", "Si", "Si", "Rh", "Rh", "Rh", "Si", "Si", "Si", "Si", "Si", "Si", "Si", "Si", "Si", "Rh", "Rh", "Rh", "Rh", "Rh", "Rh", "Rh", "Rh", "Rh", "Rh", "Rh", "Rh", "Si", "Si", "Si", "Si", "Si", "Si", "Si", "Si", "Si", "Si", "Si", "Si", "Rh", "Rh", "Rh", "Rh", "Rh", "Rh", "Rh", "Rh", "Rh", "Rh", "Rh", "Rh", "Si", "Si", "Si"], "cartesian_positions_angstrom": [[-4.376, 10.343, -18.352], [-1.298, 1.573, -18.348], [-2.817, 5.989, -18.292], [-0.476, 4.299, -17.915], [-8.176, 6.521, -17.945], [-1.964, 8.733, -17.818], [0.879, 2.357, -17.443], [-2.139, 11.26, -17.353], [-0.625, 6.752, -17.294], [2.329, 4.425, -17.231], [0.719, 8.814, -17.118], [-5.366, 6.647, -17.014], [2.103, 6.727, -16.684], [-4.026, 4.604, -16.642], [-5.609, 9.007, -16.541], [-4.776, 11.684, -16.393], [-1.762, 2.862, -16.307], [-3.232, 7.336, -16.274], [-1.894, 5.271, -15.828], [-0.426, 0.921, -15.828], [-3.462, 9.792, -15.796], [0.408, 4.551, -15.745], [-7.401, 7.029, -15.647], [-1.219, 9.202, -15.605], [-7.228, 9.351, -14.484], [-5.604, 5.225, -14.468], [0.3, 6.846, -14.304], [-1.961, 1.782, -13.788], [-3.999, 12.247, -13.748], [-2.404, 7.825, -13.66], [0.092, 5.204, -11.744], [-4.71, 4.889, -11.738], [-2.192, 3.582, -11.543], [2.215, 3.401, -11.539], [-2.246, 9.681, -11.39], [-4.586, 11.314, -11.275], [-2.306, 1.776, -9.316], [-4.69, 6.489, -9.366], [-6.956, 8.21, -9.338], [0.106, 6.556, -9.263], [-2.317, 8.041, -9.148], [-0.036, 0.124, -9.156], [-4.664, 4.927, -6.988], [-4.642, 11.48, -6.946], [0.039, 4.916, -6.958], [-2.324, 9.836, -6.941], [-6.942, 9.818, -6.96], [-2.317, 3.319, -6.924], [-2.32, 8.201, -4.639], [-6.959, 8.201, -4.639], [-2.32, 1.64, -4.639], [-4.639, 6.561, -4.639], [-9.278, 6.561, -4.639], [0.0, 6.561, -4.639], [-4.639, 4.92, -2.32], [-4.639, 11.481, -2.32], [0.0, 4.92, -2.32], [-2.32, 9.841, -2.32], [-6.959, 9.841, -2.32], [-2.32, 3.28, -2.32], [-2.32, 8.201, 0.0], [-6.959, 8.201, 0.0], [-2.32, 1.64, 0.0], [-4.639, 6.561, 0.0], [-9.278, 6.561, 0.0], [0.0, 6.561, 0.0], [-4.639, 4.92, 2.32], [-4.639, 11.481, 2.32], [0.0, 4.92, 2.32], [-2.32, 9.841, 2.32], [-6.959, 9.841, 2.32], [-2.32, 3.28, 2.32], [-2.32, 8.201, 4.639], [-6.959, 8.201, 4.639], [-2.32, 1.64, 4.639], [-4.639, 6.561, 4.639], [-9.278, 6.561, 4.639], [0.0, 6.561, 4.639], [-4.62, 4.9, 6.957], [-4.681, 11.491, 6.994], [0.019, 4.919, 6.937], [-2.348, 9.895, 6.899], [-6.961, 9.804, 6.967], [-2.287, 3.273, 6.948], [0.03, 6.74, 9.083], [-4.632, 6.608, 9.201], [-7.014, 8.106, 9.26], [-2.332, 8.253, 9.239], [-2.254, 1.684, 9.335], [-4.677, 13.001, 9.398], [0.125, 4.943, 11.302], [-2.313, 3.502, 11.476], [-2.31, 9.847, 11.551], [-4.689, 5.012, 11.595], [-6.959, 9.678, 11.596], [-4.717, 11.371, 11.743], [-7.48, 7.903, 13.814], [0.408, 5.753, 13.887], [-2.463, 8.45, 14.075], [-4.228, 5.986, 14.171], [-1.947, 3.467, 14.467], [-4.778, 12.238, 14.508], [-0.127, 1.927, 15.59], [-1.776, 6.124, 15.65], [-3.146, 10.404, 15.78], [-6.489, 5.808, 15.901], [-0.332, 8.041, 15.899], [1.306, 3.741, 15.909], [-6.704, 8.229, 16.401], [1.034, 6.063, 16.416], [-5.117, 3.794, 16.525], [-2.78, 2.246, 16.615], [-5.887, 10.987, 16.706], [-4.42, 6.555, 16.811], [3.187, 6.869, 17.072], [-4.58, 9.004, 17.155], [-3.02, 4.681, 17.309], [-8.414, 6.169, 17.373], [-0.658, 4.008, 17.443], [-2.227, 8.305, 17.483], [0.722, 1.968, 17.931], [-0.82, 6.356, 17.952], [-2.357, 10.682, 18.013], [-6.185, 6.914, 18.436], [0.035, 9.104, 18.461], [1.589, 4.747, 18.407], [-4.917, 11.36, 18.996], [-1.808, 2.613, 19.006], [-3.398, 6.983, 19.077], [-6.331, 9.321, 19.011], [1.421, 7.206, 18.976], [-4.804, 4.957, 19.135], [-2.02, 4.974, 19.726], [-3.556, 9.341, 19.777], [-0.445, 0.603, 19.703], [0.325, 3.339, 20.04], [-1.219, 7.701, 20.064], [-7.423, 5.525, 20.042], [2.468, 5.095, 20.645], [-3.69, 2.879, 20.729], [-5.278, 7.277, 20.748], [0.095, 5.764, 20.685], [-1.451, 10.126, 20.736], [-7.636, 7.947, 20.701], [2.343, 7.458, 21.288], [-3.86, 5.264, 21.36], [-5.415, 9.641, 21.299], [-1.524, 3.628, 21.748], [-3.082, 8.012, 21.795], [-4.614, 12.386, 21.763], [1.275, 3.706, 22.342], [-0.269, 8.082, 22.374], [-6.457, 5.91, 22.411], [-0.147, 1.672, 22.359], [-1.718, 6.06, 22.377], [-3.218, 10.478, 22.423], [-5.099, 3.884, 23.045], [-6.663, 8.221, 23.087], [1.08, 6.074, 22.962], [-2.769, 2.247, 23.367], [-4.323, 6.626, 23.412], [-5.879, 10.963, 23.268], [-0.587, 3.985, 23.986], [-2.132, 8.35, 24.056], [-8.413, 6.178, 24.125], [-2.99, 4.664, 24.078], [-4.529, 9.057, 24.076], [3.182, 6.826, 24.038]]}, "structure_relaxed_in_r2scan": {"lattice_angstrom": [[4.639, 6.561, 0.0], [-9.278, 6.561, 0.0], [-4.149, -1.803, 42.978]], "species": ["Si", "Si", "Si", "Si", "Si", "Si", "Rh", "Rh", "Rh", "Si", "Si", "Si", "Rh", "Rh", "Rh", "Rh", "Rh", "Rh", "Si", "Si", "Si", "Rh", "Rh", "Rh", "Te", "Cd", "Cd", "Te", "Cd", "Te", "Te", "Te", "Cd", "Cd", "Cd", "Te", "Te", "Cd", "Te", "Cd", "Te", "Cd", "Te", "Te", "Te", "Cd", "Cd", "Cd", "Te", "Te", "Te", "Cd", "Cd", "Cd", "Te", "Te", "Te", "Cd", "Cd", "Cd", "Te", "Te", "Te", "Cd", "Cd", "Cd", "Te", "Te", "Te", "Cd", "Cd", "Cd", "Te", "Te", "Te", "Cd", "Cd", "Cd", "Te", "Te", "Te", "Cd", "Cd", "Cd", "Cd", "Cd", "Te", "Te", "Te", "Cd", "Te", "Cd", "Cd", "Te", "Cd", "Te", "Te", "Cd", "Te", "Cd", "Te", "Cd", "Rh", "Rh", "Rh", "Si", "Si", "Si", "Rh", "Rh", "Rh", "Rh", "Rh", "Rh", "Si", "Si", "Si", "Rh", "Rh", "Rh", "Si", "Si", "Si", "Si", "Si", "Si", "Si", "Si", "Si", "Rh", "Rh", "Rh", "Rh", "Rh", "Rh", "Rh", "Rh", "Rh", "Rh", "Rh", "Rh", "Si", "Si", "Si", "Si", "Si", "Si", "Si", "Si", "Si", "Si", "Si", "Si", "Rh", "Rh", "Rh", "Rh", "Rh", "Rh", "Rh", "Rh", "Rh", "Rh", "Rh", "Rh", "Si", "Si", "Si"], "cartesian_positions_angstrom": [[-4.353, 10.362, -18.356], [-1.283, 1.582, -18.336], [-2.804, 5.972, -18.284], [-0.495, 4.284, -17.921], [-8.18, 6.501, -17.956], [-1.982, 8.73, -17.835], [0.882, 2.364, -17.423], [-2.146, 11.204, -17.334], [-0.631, 6.734, -17.271], [2.328, 4.439, -17.215], [0.705, 8.826, -17.106], [-5.38, 6.64, -17.1], [2.097, 6.735, -16.664], [-4.023, 4.61, -16.638], [-5.637, 8.994, -16.548], [-4.767, 11.664, -16.381], [-1.753, 2.84, -16.263], [-3.226, 7.33, -16.27], [-1.929, 5.255, -15.798], [-0.418, 0.902, -15.858], [-3.501, 9.772, -15.78], [0.375, 4.552, -15.735], [-7.414, 7.009, -15.662], [-1.258, 9.186, -15.589], [-7.245, 9.326, -14.486], [-5.619, 5.23, -14.478], [0.257, 6.962, -14.415], [-1.911, 1.681, -13.736], [-4.055, 12.249, -13.747], [-2.414, 7.842, -13.617], [0.08, 5.194, -11.746], [-4.677, 4.936, -11.72], [-2.198, 3.579, -11.569], [2.222, 3.415, -11.541], [-2.199, 9.716, -11.414], [-4.572, 11.304, -11.262], [-2.318, 1.762, -9.325], [-4.664, 6.51, -9.354], [-6.952, 8.206, -9.33], [0.093, 6.534, -9.282], [-2.298, 8.072, -9.15], [-0.039, 0.124, -9.178], [-4.652, 4.93, -6.973], [-4.642, 11.489, -6.941], [0.034, 4.914, -6.949], [-2.321, 9.85, -6.949], [-6.942, 9.821, -6.977], [-2.316, 3.305, -6.951], [-2.32, 8.201, -4.639], [-6.959, 8.201, -4.639], [-2.32, 1.64, -4.639], [-4.639, 6.561, -4.639], [-9.278, 6.561, -4.639], [0.0, 6.561, -4.639], [-4.639, 4.92, -2.32], [-4.639, 11.481, -2.32], [0.0, 4.92, -2.32], [-2.32, 9.841, -2.32], [-6.959, 9.841, -2.32], [-2.32, 3.28, -2.32], [-2.32, 8.201, 0.0], [-6.959, 8.201, 0.0], [-2.32, 1.64, 0.0], [-4.639, 6.561, 0.0], [-9.278, 6.561, 0.0], [0.0, 6.561, 0.0], [-4.639, 4.92, 2.32], [-4.639, 11.481, 2.32], [0.0, 4.92, 2.32], [-2.32, 9.841, 2.32], [-6.959, 9.841, 2.32], [-2.32, 3.28, 2.32], [-2.32, 8.201, 4.639], [-6.959, 8.201, 4.639], [-2.32, 1.64, 4.639], [-4.639, 6.561, 4.639], [-9.278, 6.561, 4.639], [0.0, 6.561, 4.639], [-4.626, 4.915, 6.959], [-4.679, 11.494, 6.985], [0.006, 4.929, 6.939], [-2.346, 9.886, 6.921], [-6.97, 9.814, 6.973], [-2.302, 3.274, 6.965], [0.009, 6.726, 9.119], [-4.642, 6.617, 9.222], [-7.016, 8.135, 9.262], [-2.341, 8.273, 9.265], [-2.278, 1.684, 9.34], [-4.677, 13.016, 9.393], [0.059, 4.912, 11.302], [-2.388, 3.455, 11.549], [-2.371, 9.928, 11.566], [-4.712, 5.052, 11.6], [-6.987, 9.706, 11.629], [-4.772, 11.43, 11.747], [-7.453, 7.899, 13.801], [0.363, 5.759, 13.88], [-2.34, 8.492, 14.078], [-4.211, 6.109, 14.161], [-1.935, 3.47, 14.488], [-4.784, 12.285, 14.572], [-0.096, 1.938, 15.57], [-1.778, 6.117, 15.65], [-3.103, 10.41, 15.752], [-6.445, 5.8, 15.931], [-0.278, 8.018, 15.888], [1.341, 3.736, 15.89], [-6.67, 8.208, 16.384], [1.044, 6.041, 16.407], [-5.091, 3.784, 16.5], [-2.759, 2.251, 16.634], [-5.88, 10.985, 16.722], [-4.374, 6.547, 16.817], [3.189, 6.869, 17.154], [-4.563, 9.031, 17.15], [-3.012, 4.668, 17.342], [-8.387, 6.145, 17.373], [-0.656, 3.985, 17.418], [-2.193, 8.306, 17.441], [0.751, 1.971, 17.928], [-0.8, 6.336, 17.965], [-2.326, 10.698, 18.015], [-6.172, 6.895, 18.43], [0.022, 9.097, 18.458], [1.582, 4.733, 18.408], [-4.901, 11.344, 19.002], [-1.802, 2.596, 19.015], [-3.375, 6.975, 19.072], [-6.34, 9.312, 18.991], [1.404, 7.178, 18.98], [-4.801, 4.942, 19.117], [-2.007, 4.952, 19.709], [-3.557, 9.346, 19.703], [-0.447, 0.599, 19.659], [0.327, 3.337, 20.039], [-1.235, 7.7, 20.069], [-7.42, 5.527, 20.062], [2.503, 5.071, 20.652], [-3.68, 2.866, 20.715], [-5.248, 7.27, 20.722], [0.101, 5.757, 20.677], [-1.46, 10.108, 20.73], [-7.64, 7.941, 20.689], [2.342, 7.439, 21.28], [-3.858, 5.254, 21.346], [-5.405, 9.638, 21.287], [-1.52, 3.62, 21.751], [-3.086, 7.999, 21.785], [-4.614, 12.375, 21.758], [1.277, 3.702, 22.337], [-0.271, 8.079, 22.371], [-6.468, 5.905, 22.391], [-0.169, 1.65, 22.357], [-1.719, 6.057, 22.375], [-3.238, 10.438, 22.408], [-5.112, 3.871, 23.028], [-6.667, 8.244, 23.028], [1.086, 6.059, 22.949], [-2.785, 2.245, 23.375], [-4.351, 6.606, 23.417], [-5.864, 10.975, 23.318], [-0.6, 3.977, 23.997], [-2.158, 8.327, 24.075], [-8.378, 6.182, 24.117], [-3.003, 4.651, 24.062], [-4.541, 9.025, 24.057], [3.184, 6.827, 24.017]]}}, {"contact_face": "(110)", "contact_strains_percent": [-0.9, -0.9], "area_angstrom2": 91.3, "formula": "Cd36Rh47Si42Te36", "electron_barrier_eV": 0.02, "hole_barrier_eV": 1.22, "interface_energy_J_per_m2": 1.42, "k_mesh": [4, 2, 1], "largest_force_eV_per_angstrom": 0.101, "relaxation_settled": true, "thickest_mixed_layer_angstrom": 0.0, "contact_atoms": 89, "contact_atoms_over_3.6_angstrom_from_the_semiconductors": 58, "structure_from_the_learned_potential": {"lattice_angstrom": [[4.639, 6.561, 0.0], [-9.278, 6.561, 0.0], [-5.742, 0.594, 40.652]], "species": ["Si", "Si", "Si", "Si", "Si", "Si", "Rh", "Rh", "Rh", "Si", "Si", "Si", "Rh", "Rh", "Rh", "Rh", "Rh", "Rh", "Si", "Si", "Si", "Rh", "Rh", "Cd", "Te", "Cd", "Cd", "Te", "Te", "Te", "Te", "Cd", "Te", "Cd", "Cd", "Te", "Te", "Te", "Cd", "Cd", "Cd", "Te", "Te", "Te", "Cd", "Cd", "Cd", "Te", "Te", "Te", "Cd", "Cd", "Cd", "Te", "Te", "Te", "Cd", "Cd", "Cd", "Te", "Te", "Te", "Cd", "Cd", "Cd", "Te", "Te", "Te", "Cd", "Cd", "Cd", "Te", "Te", "Te", "Cd", "Cd", "Cd", "Cd", "Cd", "Te", "Cd", "Te", "Te", "Cd", "Te", "Te", "Te", "Cd", "Cd", "Cd", "Te", "Te", "Cd", "Te", "Cd", "Rh", "Rh", "Rh", "Si", "Si", "Si", "Rh", "Rh", "Rh", "Rh", "Rh", "Rh", "Si", "Si", "Si", "Rh", "Rh", "Rh", "Si", "Si", "Si", "Si", "Si", "Si", "Si", "Si", "Si", "Rh", "Rh", "Rh", "Rh", "Rh", "Rh", "Rh", "Rh", "Rh", "Rh", "Rh", "Rh", "Si", "Si", "Si", "Si", "Si", "Si", "Si", "Si", "Si", "Si", "Si", "Si", "Rh", "Rh", "Rh", "Rh", "Rh", "Rh", "Rh", "Rh", "Rh", "Rh", "Rh", "Rh", "Si", "Si", "Si"], "cartesian_positions_angstrom": [[-3.213, 3.181, -16.031], [-4.776, 7.532, -16.028], [2.932, 5.355, -16.004], [0.529, 6.975, -15.598], [-7.126, 9.195, -15.561], [-5.66, 4.793, -15.545], [-6.97, 6.83, -15.048], [0.761, 4.443, -15.032], [-0.831, 8.876, -15.016], [-3.723, 11.303, -14.96], [-0.663, 2.506, -14.771], [-2.255, 6.879, -14.768], [-3.604, 8.921, -14.412], [-2.039, 4.53, -14.329], [4.166, 6.738, -14.292], [1.79, 8.398, -14.07], [-4.386, 6.17, -13.96], [-5.904, 10.589, -13.916], [-5.709, 8.201, -13.605], [1.977, 6.012, -13.561], [-4.208, 3.739, -13.555], [-0.295, 6.586, -13.369], [-1.953, 11.025, -13.34], [-1.994, 8.49, -12.211], [-4.203, 11.946, -12.131], [1.972, 3.192, -11.787], [-2.445, 2.926, -11.598], [-4.794, 5.144, -11.418], [-0.334, 4.865, -11.389], [-2.28, 8.319, -9.352], [-7.005, 8.313, -9.337], [-4.576, 13.09, -9.372], [2.288, 8.032, -9.225], [-0.127, 6.518, -9.095], [-4.616, 6.829, -9.046], [-4.619, 4.929, -6.97], [-4.636, 11.501, -7.027], [-0.034, 4.845, -6.866], [-2.314, 9.88, -6.934], [-6.955, 9.859, -6.926], [-2.337, 3.219, -6.975], [-2.32, 8.201, -4.639], [-6.959, 8.201, -4.639], [-2.32, 1.64, -4.639], [-4.639, 6.561, -4.639], [-9.278, 6.561, -4.639], [0.0, 6.561, -4.639], [-4.639, 4.92, -2.32], [-4.639, 11.481, -2.32], [0.0, 4.92, -2.32], [-2.32, 9.841, -2.32], [-6.959, 9.841, -2.32], [-2.32, 3.28, -2.32], [-2.32, 8.201, 0.0], [-6.959, 8.201, 0.0], [-2.32, 1.64, 0.0], [-4.639, 6.561, 0.0], [-9.278, 6.561, 0.0], [0.0, 6.561, 0.0], [-4.639, 4.92, 2.32], [-4.639, 11.481, 2.32], [0.0, 4.92, 2.32], [-2.32, 9.841, 2.32], [-6.959, 9.841, 2.32], [-2.32, 3.28, 2.32], [-2.32, 8.201, 4.639], [-6.959, 8.201, 4.639], [-2.32, 1.64, 4.639], [-4.639, 6.561, 4.639], [-9.278, 6.561, 4.639], [0.0, 6.561, 4.639], [-4.618, 4.934, 6.958], [-4.651, 11.425, 6.933], [0.006, 4.947, 6.983], [-2.29, 9.847, 6.951], [-6.994, 9.817, 6.963], [-2.295, 3.3, 6.912], [-4.633, 6.74, 9.13], [0.034, 6.634, 9.257], [-2.25, 1.62, 9.218], [-4.626, 12.997, 9.272], [-7.041, 8.175, 9.296], [-2.264, 8.271, 9.35], [-2.227, 3.611, 11.16], [-4.64, 5.062, 11.443], [-4.718, 11.236, 11.522], [0.093, 5.067, 11.672], [2.164, 3.132, 11.703], [-2.25, 9.857, 11.724], [-4.052, 6.322, 13.836], [-2.369, 2.396, 13.894], [-7.472, 7.888, 13.943], [-4.629, 12.177, 14.143], [-1.742, 8.782, 14.425], [-0.231, 4.601, 14.502], [-0.349, 1.797, 15.503], [-3.361, 10.394, 15.724], [-1.929, 6.371, 15.733], [-3.208, 4.313, 15.753], [-4.827, 8.629, 15.827], [2.874, 6.49, 15.936], [-6.105, 10.724, 16.37], [-4.619, 6.362, 16.447], [1.626, 8.5, 16.466], [-0.697, 10.1, 16.54], [-6.968, 8.009, 16.582], [0.804, 5.75, 16.719], [-6.714, 5.483, 17.066], [1.003, 3.351, 17.078], [-0.515, 7.685, 17.238], [-1.334, 4.013, 17.342], [-4.383, 12.712, 17.359], [-2.872, 8.351, 17.525], [-1.111, 1.639, 17.886], [-4.299, 10.368, 17.95], [-2.756, 5.99, 17.956], [-3.603, 3.249, 18.379], [2.603, 5.402, 18.388], [-5.167, 7.626, 18.391], [-7.914, 7.527, 18.95], [-1.75, 9.725, 19.038], [-0.196, 5.346, 18.995], [-6.524, 9.538, 18.979], [-5.005, 5.127, 18.956], [1.222, 7.362, 19.027], [-1.556, 7.351, 19.748], [-0.016, 2.994, 19.68], [-3.118, 11.742, 19.731], [-3.902, 9.009, 20.054], [-2.356, 4.628, 19.996], [3.845, 6.811, 19.978], [-6.026, 7.231, 20.645], [0.152, 9.44, 20.663], [1.706, 5.051, 20.674], [-3.667, 6.564, 20.677], [-2.113, 2.196, 20.658], [-5.216, 10.946, 20.682], [-5.897, 4.872, 21.268], [0.3, 7.061, 21.286], [1.839, 2.676, 21.262], [-2.048, 8.688, 21.747], [-0.503, 4.321, 21.717], [-8.244, 6.497, 21.739], [-4.851, 8.607, 22.348], [-3.309, 4.243, 22.337], [2.89, 6.424, 22.336], [-3.441, 10.626, 22.381], [-1.88, 6.244, 22.344], [-0.327, 1.895, 22.339], [1.544, 8.446, 22.984], [-6.204, 10.639, 23.034], [-4.656, 6.282, 23.021], [-0.795, 10.105, 23.268], [0.744, 5.708, 23.325], [-6.991, 7.89, 23.291], [-2.905, 8.311, 24.034], [-1.452, 4.003, 24.007], [-4.532, 12.734, 24.031], [-0.572, 7.692, 24.035], [0.954, 3.267, 24.003], [-6.772, 5.456, 24.053]]}, "structure_relaxed_in_r2scan": {"lattice_angstrom": [[4.639, 6.561, 0.0], [-9.278, 6.561, 0.0], [-5.722, 0.611, 40.647]], "species": ["Si", "Si", "Si", "Si", "Si", "Si", "Rh", "Rh", "Rh", "Si", "Si", "Si", "Rh", "Rh", "Rh", "Rh", "Rh", "Rh", "Si", "Si", "Si", "Rh", "Rh", "Cd", "Te", "Cd", "Cd", "Te", "Te", "Te", "Te", "Cd", "Te", "Cd", "Cd", "Te", "Te", "Te", "Cd", "Cd", "Cd", "Te", "Te", "Te", "Cd", "Cd", "Cd", "Te", "Te", "Te", "Cd", "Cd", "Cd", "Te", "Te", "Te", "Cd", "Cd", "Cd", "Te", "Te", "Te", "Cd", "Cd", "Cd", "Te", "Te", "Te", "Cd", "Cd", "Cd", "Te", "Te", "Te", "Cd", "Cd", "Cd", "Cd", "Cd", "Te", "Cd", "Te", "Te", "Cd", "Te", "Te", "Te", "Cd", "Cd", "Cd", "Te", "Te", "Cd", "Te", "Cd", "Rh", "Rh", "Rh", "Si", "Si", "Si", "Rh", "Rh", "Rh", "Rh", "Rh", "Rh", "Si", "Si", "Si", "Rh", "Rh", "Rh", "Si", "Si", "Si", "Si", "Si", "Si", "Si", "Si", "Si", "Rh", "Rh", "Rh", "Rh", "Rh", "Rh", "Rh", "Rh", "Rh", "Rh", "Rh", "Rh", "Si", "Si", "Si", "Si", "Si", "Si", "Si", "Si", "Si", "Si", "Si", "Si", "Rh", "Rh", "Rh", "Rh", "Rh", "Rh", "Rh", "Rh", "Rh", "Rh", "Rh", "Rh", "Si", "Si", "Si"], "cartesian_positions_angstrom": [[-3.204, 3.166, -16.052], [-4.769, 7.542, -16.022], [2.936, 5.333, -16.016], [0.563, 6.986, -15.629], [-7.106, 9.183, -15.568], [-5.628, 4.811, -15.555], [-6.939, 6.828, -15.04], [0.811, 4.463, -15.043], [-0.826, 8.884, -15.006], [-3.698, 11.294, -14.974], [-0.642, 2.503, -14.823], [-2.231, 6.861, -14.828], [-3.59, 8.931, -14.417], [-1.993, 4.515, -14.349], [4.19, 6.726, -14.302], [1.803, 8.405, -14.072], [-4.343, 6.179, -13.948], [-5.88, 10.595, -13.876], [-5.687, 8.213, -13.592], [1.999, 6.03, -13.604], [-4.172, 3.768, -13.587], [-0.271, 6.576, -13.372], [-1.924, 11.023, -13.312], [-1.969, 8.485, -12.228], [-4.17, 12.0, -12.145], [1.958, 3.24, -11.765], [-2.484, 2.896, -11.591], [-4.772, 5.104, -11.376], [-0.383, 4.869, -11.412], [-2.322, 8.348, -9.344], [-7.035, 8.306, -9.322], [-4.612, 13.068, -9.396], [2.254, 8.009, -9.208], [-0.187, 6.521, -9.13], [-4.644, 6.838, -9.052], [-4.624, 4.933, -6.958], [-4.643, 11.499, -7.009], [-0.045, 4.86, -6.873], [-2.318, 9.885, -6.935], [-6.967, 9.86, -6.949], [-2.342, 3.22, -6.995], [-2.32, 8.201, -4.639], [-6.959, 8.201, -4.639], [-2.32, 1.64, -4.639], [-4.639, 6.561, -4.639], [-9.278, 6.561, -4.639], [0.0, 6.561, -4.639], [-4.639, 4.92, -2.32], [-4.639, 11.481, -2.32], [0.0, 4.92, -2.32], [-2.32, 9.841, -2.32], [-6.959, 9.841, -2.32], [-2.32, 3.28, -2.32], [-2.32, 8.201, 0.0], [-6.959, 8.201, 0.0], [-2.32, 1.64, 0.0], [-4.639, 6.561, 0.0], [-9.278, 6.561, 0.0], [0.0, 6.561, 0.0], [-4.639, 4.92, 2.32], [-4.639, 11.481, 2.32], [0.0, 4.92, 2.32], [-2.32, 9.841, 2.32], [-6.959, 9.841, 2.32], [-2.32, 3.28, 2.32], [-2.32, 8.201, 4.639], [-6.959, 8.201, 4.639], [-2.32, 1.64, 4.639], [-4.639, 6.561, 4.639], [-9.278, 6.561, 4.639], [0.0, 6.561, 4.639], [-4.624, 4.941, 6.955], [-4.656, 11.433, 6.928], [-0.002, 4.96, 6.982], [-2.3, 9.838, 6.982], [-7.0, 9.827, 6.973], [-2.301, 3.3, 6.932], [-4.638, 6.738, 9.151], [0.015, 6.636, 9.279], [-2.272, 1.646, 9.236], [-4.657, 13.011, 9.279], [-7.054, 8.174, 9.275], [-2.278, 8.291, 9.383], [-2.238, 3.636, 11.213], [-4.655, 5.083, 11.454], [-4.798, 11.23, 11.491], [0.094, 5.077, 11.679], [2.103, 3.07, 11.742], [-2.304, 9.92, 11.794], [-4.086, 6.411, 13.829], [-2.427, 2.349, 13.887], [-7.514, 7.8, 13.942], [-4.69, 12.097, 14.165], [-1.754, 8.718, 14.41], [-0.244, 4.539, 14.541], [-0.375, 1.789, 15.498], [-3.334, 10.354, 15.672], [-1.975, 6.307, 15.734], [-3.229, 4.284, 15.73], [-4.842, 8.652, 15.868], [2.851, 6.48, 15.919], [-6.092, 10.722, 16.394], [-4.643, 6.358, 16.428], [1.601, 8.514, 16.471], [-0.724, 10.085, 16.562], [-6.988, 7.99, 16.592], [0.812, 5.731, 16.73], [-6.735, 5.47, 17.066], [1.02, 3.335, 17.157], [-0.524, 7.645, 17.233], [-1.339, 4.009, 17.346], [-4.402, 12.73, 17.337], [-2.886, 8.324, 17.499], [-1.135, 1.619, 17.903], [-4.279, 10.365, 17.933], [-2.78, 5.963, 17.974], [-3.581, 3.262, 18.382], [2.629, 5.412, 18.402], [-5.149, 7.612, 18.394], [-7.907, 7.533, 18.946], [-1.748, 9.722, 19.027], [-0.196, 5.351, 19.003], [-6.49, 9.552, 18.988], [-4.995, 5.139, 18.941], [1.241, 7.358, 19.02], [-1.546, 7.355, 19.715], [-0.0, 2.982, 19.636], [-3.104, 11.751, 19.687], [-3.88, 9.001, 20.041], [-2.33, 4.619, 20.02], [3.866, 6.802, 20.002], [-6.031, 7.241, 20.643], [0.145, 9.449, 20.648], [1.694, 5.052, 20.679], [-3.655, 6.564, 20.674], [-2.093, 2.198, 20.654], [-5.196, 10.951, 20.683], [-5.89, 4.881, 21.259], [0.314, 7.076, 21.278], [1.852, 2.684, 21.255], [-2.028, 8.694, 21.744], [-0.475, 4.329, 21.716], [-8.223, 6.508, 21.734], [-4.832, 8.611, 22.348], [-3.287, 4.245, 22.328], [2.921, 6.427, 22.329], [-3.4, 10.638, 22.359], [-1.848, 6.26, 22.347], [-0.296, 1.916, 22.339], [1.579, 8.457, 22.961], [-6.171, 10.642, 23.022], [-4.646, 6.275, 22.983], [-0.764, 10.102, 23.281], [0.786, 5.732, 23.328], [-6.973, 7.904, 23.315], [-2.888, 8.32, 24.042], [-1.413, 4.011, 24.017], [-4.497, 12.738, 24.028], [-0.531, 7.707, 24.02], [0.986, 3.3, 23.987], [-6.736, 5.466, 24.039]]}}, {"contact_face": "(100)", "contact_strains_percent": [5.1, -0.9], "area_angstrom2": 91.3, "formula": "Cd36Rh50Si48Te36", "electron_barrier_eV": 0.02, "hole_barrier_eV": 1.22, "interface_energy_J_per_m2": 1.39, "k_mesh": [4, 2, 1], "largest_force_eV_per_angstrom": 0.075, "relaxation_settled": true, "thickest_mixed_layer_angstrom": 0.0, "contact_atoms": 98, "contact_atoms_over_3.6_angstrom_from_the_semiconductors": 66, "structure_from_the_learned_potential": {"lattice_angstrom": [[0.0, 6.561, 0.0], [-13.917, 0.0, 0.0], [5.072, 2.536, 42.192]], "species": ["Si", "Si", "Si", "Rh", "Rh", "Rh", "Si", "Rh", "Rh", "Rh", "Rh", "Rh", "Si", "Si", "Si", "Si", "Si", "Rh", "Si", "Rh", "Si", "Rh", "Si", "Rh", "Rh", "Cd", "Te", "Cd", "Te", "Cd", "Te", "Cd", "Te", "Te", "Te", "Cd", "Cd", "Te", "Te", "Te", "Cd", "Cd", "Cd", "Te", "Te", "Te", "Cd", "Cd", "Cd", "Te", "Te", "Te", "Cd", "Cd", "Cd", "Te", "Te", "Te", "Cd", "Cd", "Cd", "Te", "Te", "Te", "Cd", "Cd", "Cd", "Te", "Te", "Te", "Cd", "Cd", "Cd", "Te", "Te", "Te", "Cd", "Cd", "Cd", "Te", "Cd", "Cd", "Te", "Cd", "Te", "Cd", "Cd", "Te", "Te", "Te", "Cd", "Te", "Te", "Te", "Cd", "Cd", "Cd", "Rh", "Rh", "Rh", "Rh", "Si", "Si", "Si", "Rh", "Si", "Si", "Si", "Rh", "Si", "Si", "Rh", "Rh", "Rh", "Rh", "Si", "Rh", "Rh", "Si", "Si", "Rh", "Si", "Si", "Si", "Si", "Si", "Rh", "Rh", "Rh", "Rh", "Rh", "Rh", "Rh", "Rh", "Si", "Si", "Si", "Si", "Si", "Si", "Si", "Si", "Rh", "Rh", "Rh", "Rh", "Rh", "Rh", "Rh", "Rh", "Si", "Si", "Si", "Si", "Si", "Si", "Si", "Si", "Rh", "Rh", "Rh", "Rh", "Rh", "Rh", "Rh", "Rh", "Si", "Si", "Si", "Si"], "cartesian_positions_angstrom": [[-3.011, 6.331, -16.08], [-6.482, 3.02, -16.042], [-9.83, 6.34, -16.042], [-7.553, 0.706, -16.069], [-11.005, 3.879, -16.059], [-4.03, 3.974, -16.019], [-13.331, 3.023, -15.976], [-0.492, 0.75, -15.982], [-11.789, 6.358, -14.791], [-5.14, 6.306, -14.717], [-1.647, 3.131, -14.606], [-8.649, 2.999, -14.62], [-0.623, 5.3, -14.566], [-7.482, 5.228, -14.559], [-4.144, 1.959, -14.54], [-10.887, 1.987, -14.166], [-10.305, 4.692, -13.938], [-2.36, 0.432, -13.905], [-6.816, 1.353, -13.878], [-5.834, 3.609, -13.826], [-3.373, 4.835, -13.804], [-12.749, 3.846, -13.763], [-0.069, 1.545, -13.73], [-9.039, 0.247, -13.638], [-12.218, 1.24, -12.389], [-2.288, 2.472, -11.969], [-13.528, 5.559, -11.726], [-7.574, 3.031, -11.777], [-4.525, 4.304, -11.455], [-11.329, 3.7, -11.354], [-9.071, 5.411, -11.316], [-4.667, 6.466, -9.524], [-11.634, 1.72, -9.341], [-6.894, 1.723, -9.35], [-2.309, 1.526, -9.317], [0.001, -0.028, -9.05], [-9.247, 0.269, -8.887], [-0.038, 4.82, -6.884], [-9.246, 4.873, -6.906], [-4.625, 4.995, -7.039], [-11.591, 3.296, -6.923], [-6.854, 3.284, -6.944], [-2.421, 3.226, -6.988], [-11.598, 1.64, -4.639], [-6.959, 1.64, -4.639], [-2.32, 1.64, -4.639], [-9.278, 0.0, -4.639], [-4.639, 0.0, -4.639], [0.0, 0.0, -4.639], [-9.278, 4.92, -2.32], [-4.639, 4.92, -2.32], [0.0, 4.92, -2.32], [-6.959, 3.28, -2.32], [-2.32, 3.28, -2.32], [-11.598, 3.28, -2.32], [-6.959, 1.64, 0.0], [-2.32, 1.64, 0.0], [-11.598, 1.64, 0.0], [-4.639, 0.0, 0.0], [0.0, 0.0, 0.0], [-9.278, 0.0, 0.0], [-4.639, 4.92, 2.32], [0.0, 4.92, 2.32], [-9.278, 4.92, 2.32], [-2.32, 3.28, 2.32], [-11.598, 3.28, 2.32], [-6.959, 3.28, 2.32], [-2.32, 1.64, 4.639], [-11.598, 1.64, 4.639], [-6.959, 1.64, 4.639], [0.0, 0.0, 4.639], [-9.278, 0.0, 4.639], [-4.639, 0.0, 4.639], [-0.016, 4.968, 7.009], [-9.299, 4.917, 6.969], [-4.594, 4.914, 6.956], [-11.64, 3.304, 6.922], [-6.949, 3.349, 6.878], [-2.271, 3.255, 6.962], [-6.948, 1.591, 9.117], [-4.556, 0.077, 9.191], [-9.317, 0.06, 9.236], [-11.651, 1.615, 9.225], [-0.056, 6.544, 9.389], [-2.296, 1.737, 9.384], [-6.91, 3.399, 11.201], [-11.51, 3.264, 11.496], [-9.236, 4.923, 11.582], [-4.681, 5.116, 11.604], [-13.899, 4.816, 11.678], [-2.452, 3.407, 11.741], [-11.196, 1.32, 13.607], [-6.472, 2.099, 13.756], [-2.163, 1.413, 13.812], [-5.798, 5.833, 14.13], [-13.301, 5.97, 14.169], [-8.992, 4.932, 14.367], [-4.206, 2.952, 14.888], [-6.76, 3.92, 15.877], [-10.001, 0.522, 15.988], [-3.069, 0.504, 16.116], [-0.684, 1.758, 16.089], [-4.116, 4.901, 16.119], [-7.832, 1.612, 16.093], [-13.492, 3.962, 16.141], [-11.782, 2.231, 16.032], [-11.27, 4.849, 16.181], [-1.327, 5.555, 16.862], [-12.973, 0.116, 16.882], [-8.241, 5.566, 16.901], [-4.764, 2.127, 16.925], [-9.482, 3.234, 16.928], [-5.956, 6.463, 16.998], [-2.359, 3.211, 17.042], [-6.933, 2.245, 18.222], [-5.914, 4.417, 18.227], [-10.497, 5.573, 18.291], [-3.52, 5.506, 18.364], [-9.493, 1.264, 18.32], [-12.867, 4.533, 18.37], [-13.909, 2.284, 18.425], [-2.42, 1.19, 18.362], [-1.827, 3.919, 19.239], [-12.296, 0.699, 19.175], [-8.848, 3.943, 19.162], [-5.356, 0.599, 19.227], [-0.726, 6.219, 19.253], [-11.156, 3.075, 19.372], [-7.766, 6.324, 19.3], [-4.243, 2.93, 19.287], [-13.654, 3.982, 20.646], [-10.253, 0.704, 20.576], [-6.792, 3.952, 20.476], [-3.181, 0.646, 20.606], [-0.73, 1.692, 20.664], [-11.23, 5.043, 20.668], [-7.739, 1.733, 20.626], [-4.235, 4.95, 20.642], [-11.776, 2.334, 21.556], [-8.306, 5.569, 21.529], [-4.797, 2.233, 21.506], [-1.356, 5.584, 21.527], [-2.436, 3.2, 21.574], [-12.914, 6.521, 21.614], [-9.384, 3.188, 21.674], [-5.93, 6.413, 21.578], [-13.869, 2.27, 22.892], [-10.396, 5.584, 22.864], [-6.819, 2.237, 22.782], [-3.454, 5.521, 22.88], [-2.491, 1.211, 22.97], [-12.915, 4.531, 22.979], [-9.431, 1.231, 22.979], [-5.918, 4.46, 22.92], [-1.851, 3.917, 23.812], [-12.298, 0.657, 23.853], [-8.833, 3.986, 23.855], [-5.334, 0.603, 23.837], [-0.776, 6.297, 23.899], [-11.204, 3.076, 23.932], [-7.736, 6.347, 23.907], [-4.216, 2.958, 23.869], [-13.708, 3.952, 25.173], [-10.215, 0.703, 25.201], [-6.769, 3.948, 25.064], [-3.222, 0.624, 25.22], [-0.755, 1.7, 25.262], [-11.141, 5.027, 25.319], [-7.679, 1.731, 25.29], [-4.25, 4.948, 25.273]]}, "structure_relaxed_in_r2scan": {"lattice_angstrom": [[0.0, 6.561, 0.0], [-13.917, 0.0, 0.0], [5.079, 2.517, 42.145]], "species": ["Si", "Si", "Si", "Rh", "Rh", "Rh", "Si", "Rh", "Rh", "Rh", "Rh", "Rh", "Si", "Si", "Si", "Si", "Si", "Rh", "Si", "Rh", "Si", "Rh", "Si", "Rh", "Rh", "Cd", "Te", "Cd", "Te", "Cd", "Te", "Cd", "Te", "Te", "Te", "Cd", "Cd", "Te", "Te", "Te", "Cd", "Cd", "Cd", "Te", "Te", "Te", "Cd", "Cd", "Cd", "Te", "Te", "Te", "Cd", "Cd", "Cd", "Te", "Te", "Te", "Cd", "Cd", "Cd", "Te", "Te", "Te", "Cd", "Cd", "Cd", "Te", "Te", "Te", "Cd", "Cd", "Cd", "Te", "Te", "Te", "Cd", "Cd", "Cd", "Te", "Cd", "Cd", "Te", "Cd", "Te", "Cd", "Cd", "Te", "Te", "Te", "Cd", "Te", "Te", "Te", "Cd", "Cd", "Cd", "Rh", "Rh", "Rh", "Rh", "Si", "Si", "Si", "Rh", "Si", "Si", "Si", "Rh", "Si", "Si", "Rh", "Rh", "Rh", "Rh", "Si", "Rh", "Rh", "Si", "Si", "Rh", "Si", "Si", "Si", "Si", "Si", "Rh", "Rh", "Rh", "Rh", "Rh", "Rh", "Rh", "Rh", "Si", "Si", "Si", "Si", "Si", "Si", "Si", "Si", "Rh", "Rh", "Rh", "Rh", "Rh", "Rh", "Rh", "Rh", "Si", "Si", "Si", "Si", "Si", "Si", "Si", "Si", "Rh", "Rh", "Rh", "Rh", "Rh", "Rh", "Rh", "Rh", "Si", "Si", "Si", "Si"], "cartesian_positions_angstrom": [[-2.985, 6.313, -16.067], [-6.456, 3.034, -16.056], [-9.819, 6.374, -16.038], [-7.542, 0.767, -16.076], [-11.011, 3.968, -16.059], [-4.049, 4.006, -16.036], [-13.336, 3.043, -15.997], [-0.487, 0.762, -15.949], [-11.746, 6.367, -14.718], [-5.136, 6.316, -14.701], [-1.719, 3.117, -14.549], [-8.649, 3.026, -14.601], [-0.632, 5.258, -14.593], [-7.461, 5.238, -14.563], [-4.111, 1.952, -14.541], [-10.88, 2.017, -14.177], [-10.281, 4.694, -13.903], [-2.343, 0.386, -13.879], [-6.775, 1.372, -13.9], [-5.804, 3.605, -13.82], [-3.433, 4.809, -13.78], [-12.792, 3.811, -13.766], [-0.062, 1.615, -13.747], [-8.992, 0.279, -13.654], [-12.242, 1.274, -12.392], [-2.252, 2.488, -11.932], [-13.59, 5.636, -11.75], [-7.641, 2.997, -11.85], [-4.536, 4.262, -11.383], [-11.424, 3.705, -11.36], [-9.112, 5.388, -11.348], [-4.661, 6.466, -9.554], [-11.649, 1.694, -9.332], [-6.902, 1.709, -9.362], [-2.283, 1.506, -9.284], [0.016, -0.095, -9.052], [-9.254, 0.253, -8.906], [-0.035, 4.796, -6.846], [-9.239, 4.872, -6.89], [-4.633, 5.0, -7.03], [-11.577, 3.28, -6.964], [-6.858, 3.274, -6.979], [-2.432, 3.234, -7.006], [-11.598, 1.64, -4.639], [-6.959, 1.64, -4.639], [-2.32, 1.64, -4.639], [-9.278, 0.0, -4.639], [-4.639, 0.0, -4.639], [0.0, 0.0, -4.639], [-9.278, 4.92, -2.32], [-4.639, 4.92, -2.32], [0.0, 4.92, -2.32], [-6.959, 3.28, -2.32], [-2.32, 3.28, -2.32], [-11.598, 3.28, -2.32], [-6.959, 1.64, 0.0], [-2.32, 1.64, 0.0], [-11.598, 1.64, 0.0], [-4.639, 0.0, 0.0], [0.0, 0.0, 0.0], [-9.278, 0.0, 0.0], [-4.639, 4.92, 2.32], [0.0, 4.92, 2.32], [-9.278, 4.92, 2.32], [-2.32, 3.28, 2.32], [-11.598, 3.28, 2.32], [-6.959, 3.28, 2.32], [-2.32, 1.64, 4.639], [-11.598, 1.64, 4.639], [-6.959, 1.64, 4.639], [0.0, 0.0, 4.639], [-9.278, 0.0, 4.639], [-4.639, 0.0, 4.639], [-0.038, 4.973, 7.009], [-9.322, 4.929, 6.965], [-4.613, 4.924, 6.955], [-11.662, 3.306, 6.941], [-6.972, 3.357, 6.891], [-2.296, 3.251, 6.989], [-6.978, 1.624, 9.126], [-4.595, 0.095, 9.202], [-9.344, 0.09, 9.234], [-11.689, 1.629, 9.236], [-0.088, 6.538, 9.422], [-2.327, 1.747, 9.406], [-6.978, 3.434, 11.234], [-11.557, 3.271, 11.53], [-9.304, 4.967, 11.555], [-4.731, 5.141, 11.597], [-13.945, 4.821, 11.699], [-2.517, 3.429, 11.795], [-11.228, 1.369, 13.652], [-6.521, 2.115, 13.755], [-2.132, 1.438, 13.83], [-5.785, 5.822, 14.194], [-13.308, 6.023, 14.192], [-8.908, 4.92, 14.359], [-4.223, 2.947, 14.887], [-6.784, 3.864, 15.888], [-9.998, 0.459, 15.959], [-3.108, 0.505, 16.096], [-0.696, 1.714, 16.102], [-4.033, 4.879, 16.111], [-7.829, 1.531, 16.081], [-13.468, 3.944, 16.101], [-11.725, 2.233, 16.165], [-11.244, 4.823, 16.185], [-1.306, 5.56, 16.832], [-12.953, 0.08, 16.892], [-8.24, 5.538, 16.911], [-4.83, 2.12, 16.919], [-9.472, 3.178, 16.914], [-5.919, 6.435, 16.976], [-2.35, 3.2, 17.026], [-7.007, 2.244, 18.234], [-5.945, 4.429, 18.264], [-10.511, 5.56, 18.319], [-3.522, 5.504, 18.353], [-9.485, 1.224, 18.314], [-12.869, 4.518, 18.364], [-13.918, 2.277, 18.396], [-2.405, 1.175, 18.343], [-1.804, 3.915, 19.221], [-12.258, 0.694, 19.169], [-8.816, 3.913, 19.164], [-5.319, 0.596, 19.212], [-0.716, 6.192, 19.221], [-11.166, 2.995, 19.313], [-7.717, 6.242, 19.227], [-4.246, 2.884, 19.191], [-13.597, 3.961, 20.64], [-10.114, 0.658, 20.613], [-6.65, 3.921, 20.547], [-3.129, 0.643, 20.603], [-0.726, 1.685, 20.647], [-11.179, 4.991, 20.663], [-7.709, 1.696, 20.628], [-4.228, 4.946, 20.64], [-11.77, 2.291, 21.516], [-8.305, 5.565, 21.503], [-4.828, 2.253, 21.478], [-1.356, 5.57, 21.494], [-2.462, 3.244, 21.517], [-12.884, 6.548, 21.53], [-9.374, 3.263, 21.564], [-5.936, 6.503, 21.524], [-13.915, 2.255, 22.893], [-10.469, 5.55, 22.913], [-6.928, 2.251, 22.854], [-3.508, 5.536, 22.899], [-2.457, 1.217, 22.946], [-12.859, 4.51, 22.952], [-9.404, 1.233, 22.961], [-5.921, 4.492, 22.918], [-1.823, 3.915, 23.768], [-12.273, 0.623, 23.803], [-8.78, 3.945, 23.815], [-5.313, 0.612, 23.801], [-0.747, 6.224, 23.816], [-11.14, 2.955, 23.864], [-7.72, 6.267, 23.836], [-4.208, 2.916, 23.808], [-13.611, 3.926, 25.162], [-10.136, 0.641, 25.225], [-6.689, 3.96, 25.108], [-3.14, 0.645, 25.222], [-0.736, 1.676, 25.232], [-11.171, 4.971, 25.286], [-7.626, 1.715, 25.278], [-4.242, 4.966, 25.234]]}}], "notes_on_the_results": {"notes": ["at electron barriers under 0.12 eV the Fermi level is inside r²SCAN's own conduction band, whose electrons may hold the barrier up", "the search could add or remove atoms at the chemical potentials given, as if from a reservoir, and the interface energy includes what that gained; had the two crystals been their only source, with pure elements left over, the same cells would give 1.64 J/m², or less if those elements reacted in turn", "the calculated gap is 0.2 to 0.4 eV narrower than the measured one"]}, "run_times": ["structure search with the learned potential PET-MAD, 4 runs (98 to 170 atoms): 688 to 1,631 s each on 16 vCPUs (AMD EPYC).", "r²SCAN relaxation in our DFT code, 4 runs (98 to 170 atoms): 92 to 589 s each on 16 vCPUs (AMD EPYC, Intel Xeon).", "r²SCAN single point in our DFT code (98 atoms): 412 s on 16 vCPUs (AMD EPYC).", "r²SCAN single point in our DFT code, 2 runs (168 to 170 atoms): 174 to 179 s each on 60 vCPUs (AMD EPYC, Intel Xeon).", "r²SCAN single point in our DFT code (161 atoms): 227 s on 16 vCPUs (AMD EPYC)."]}